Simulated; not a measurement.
{"formula": "ZrPd8", "space_group": "I4/mmm", "property": "optical response and colour of a metal", "method": {"name": "r²SCAN", "program": "dft", "known_error": "In our tests on 21 metals, its reflectance near 633 nm missed the measured one by 4 percentage points in the median, but by 19 to 28 in copper, TiN and AuAl₂, and in an earlier test by 38 in VN."}, "notes": ["The spectrum is that of independent particles, without local fields or spin–orbit coupling. The free electrons' damping isn't calculated, but taken as 0.1 eV. The transitions between bands are smeared by 0.1 eV, and their lifetimes, which would smooth peaks and dips, are left out.", "A reflectance is a flat surface's at normal incidence, and the colour is that of its mirror reflection in daylight. They and ε are means over polarisations. The film is free-standing and has that mean ε, and the sunlight is AM1.5G. The sphere is far smaller than the wavelength, and a value for a range is a mean over photon energy. The dip is the lowest clear local minimum from 390 to 750 nm, and its place is only rough.", "The lowest plasmon is taken as the first energy at which ε₁ rises through zero with an ε₂ under 2, or under 5 if that zero is sharp. The strongest peak of energy loss can lie far higher. Over 8 eV ε₁ often grazes zero, so the plasmon can be many eV wide, and another zero could have counted. Its energy hasn't been tested against measurement."], "structure": {"cell": {"a": 8.375, "c": 3.957}, "sites": [["Zr", "2a", 0, 0, 0], ["Pd", "8h", 0.3333, 0.3333, 0], ["Pd", "8i", 0.3324, 0, 0]], "relaxed_in": "r²SCAN", "starting_structure": "a calculated one, made by putting other elements into a structure from the Materials Project or the Crystallography Open Database and relaxing it with the learned potential PET-OMat"}, "values": {"unscreened_plasma_energy_of_free_electrons_eV": 4.92, "least_unscreened_plasma_energy_over_polarisations_eV": 4.69, "polarisation_of_plasmon_and_onset": "none, as they are those of the mean ε", "lowest_plasmon_eV": 8.66, "interband_onset_eV": null, "reflectance_percent": {"450 nm": 53, "550 nm": 56, "633 nm": 56, "650 nm": 55}, "permittivity_at_633_nm": {"ε1": -0.91, "ε2": 22}, "dip_in_reflectance": {"wavelength_nm": 460, "reflectance_percent": 53}, "interband_ε2": {"0.5 eV": 61, "0.75 eV": 48, "1 eV": 42, "1.25 eV": 32, "1.5 eV": 24, "2 eV": 22, "3 eV": 19, "5 eV": 6.4}, "plasmonic_quality_−ε1/ε2_at_633_nm": 0.04, "colour_CIELAB": {"L*": 79, "a*": 0, "b*": 2, "C*": 2}, "sunlight_absorbed_by_an_opaque_piece_percent": 37, "daylight_through_a_10_nm_film_percent": 22, "width_of_hyperbolic_range_eV": 0.0, "absorption_of_a_small_sphere_in_water_um2_per_um3": {"400 to 700 nm": 13, "700 to 1350 nm": 4.9}, "mean_interband_ε2_from_800_to_2500_nm": 40}, "ground_state": {"method": "r²SCAN", "program": "dft", "energy_above_hull_meV_per_atom": 0, "magnetic_order": "none"}, "notes_on_the_results": {"notes": ["The free electrons' plasma energy is 4.92 eV (5.0 across c and 4.7 along c). With the transitions between bands, the lowest plasmon lies at 8.66 eV, where the mean ε₁ rises through zero and ε₂, with the free electrons' part, is 1.6.", "The mean ε₂ of the transitions between bands is already over 1 at 0.3 eV, the lowest energy that is looked at, so no onset is given. A clear window, in which it stays under 1 just above the plasmon, is looked for only where the plasmon lies under 5 eV.", "The absorption of a small sphere of it in water has no strong, clear peak between 0.5 and 5 eV, but rises to 83 μm² per μm³ by 5 eV. The sphere's plasmon needs ε₁ near −3.5 and a small ε₂.", "From 2.77 eV to 2.85 eV, ε₁ is negative for one polarisation and positive for another. But to count as hyperbolic it has to be larger in size than ε₂ in both, and no such range is 0.05 eV wide. Within that stretch it comes nearest at 2.80 eV, where ε is 0.17 + 19i across c and −1.7 + 19i along c."]}, "run_times": {"this_property": ["r²SCAN single point with independent-particle optics (9 atoms, 648 k-points, 169 bands, k·p interpolation between the k-points): 2.3 min on 4 vCPUs (AMD EPYC)."]}}